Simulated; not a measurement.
{"formula": "ZnSnSb2", "space_group": "I-42d", "property": "relaxed structure and ground state", "method": {"name": "revPBE+D3", "program": "dft", "in_general": "The crystal is relaxed with density functional theory in a plane-wave PAW code, using revPBE+D3, with spin. That is revPBE, a GGA functional, with the D3(BJ) correction for dispersion forces. DFT starts from a learned potential's guess (PET-MAD or PET-OMat) where that lies near the starting structure, and from the starting structure too where the guess goes far. A few collinear magnetic orders are tried wherever a moment survives, and the relaxation keeps the starting symmetry unless such an order lowers it. All this is at 0 K, for perfectly ordered crystals, without zero-point energy, spin–orbit coupling or a Hubbard U."}, "values": {"volume_Å3_per_atom": 30.8, "density_g_per_cm3": 5.76, "formation_energy_eV_per_atom": 0.077, "band_gap_eV": 0.0, "magnetic_order": "none"}, "structure": {"cell": {"a": 6.258, "c": 12.585}, "sites": [["Zn", "4a", 0, 0, 0], ["Sn", "4b", 0, 0, 0.5], ["Sb", "8d", 0.2224, 0.25, 0.125]], "relaxed_in": "revPBE+D3", "starting_structure": "a calculated one from the Materials Project", "before_relaxation": {"space_group": "I-42d", "cell": {"a": 6.312, "c": 12.686}, "sites": [["Zn", "4a", 0, 0, 0], ["Sn", "4b", 0, 0, 0.5], ["Sb", "8d", 0.2242, 0.25, 0.125]]}}, "notes_on_the_results": {"notes": ["Relaxed ZnSnSb₂: space group I-42d, 8 atoms in the primitive cell, 30.80 Å³ per atom, 5.76 g/cm³", "Neighbours: Zn has 4 Sb at 2.62 Å [tetrahedron]. Sn has 4 Sb at 2.82 Å [tetrahedron]. Sb has 2 Zn at 2.62 Å and 2 Sn at 2.82 Å.", "Formation energy: 0.077 eV per atom, from hcp Zn (space group P6_3/mmc), white Sn (space group I4_1/amd; revPBE+D3 puts this form 96 meV per atom lower than grey Sn) and rhombohedral Sb (space group R-3m).", "Magnetism: no moments survive from a start with parallel spins.", "Band gap (revPBE+D3): none, or under 0.05 eV, as the valence and conduction bands touch or nearly do. The density of states at the Fermi level, averaged over about 0.1 eV, is under 0.02 per eV per atom."]}, "run_times": {"this_calculation": ["revPBE+D3 single point, 4 runs (8 atoms): from 5 s (147 k-points, light settings) to 23 s (147 k-points, spin-polarised, light settings) on 4 vCPUs, summing to 59 s.", "revPBE+D3 relaxation (8 atoms, 147 k-points, 5 steps): 32 s on 4 vCPUs (AMD EPYC).", "revPBE+D3 single point with band energies, 2 runs (8 atoms, 200 k-points): 11 s (bands at 4 k-points) and 27 s (bands at 99 k-points) on 4 vCPUs (AMD EPYC).", "revPBE+D3 single point with band energies (8 atoms, 200 k-points, bands at 278 k-points): 20 s on 16 vCPUs (AMD EPYC).", "s-dftd3, D3 dispersion energies at several volumes (8 atoms): 1 s on 4 vCPUs (Intel Xeon).", "Together these used 14 vCPU-minutes."]}}